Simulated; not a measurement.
{"formula": "Sr3Zn4Ga2", "space_group": "C2/m", "property": "relaxed structure and formation energy", "method": {"name": "r²SCAN", "program": "dft", "known_error": "On alloys and other crystals with few anions or none in our tests, it missed measured formation enthalpies by 0.05 eV per atom and volumes by 1.5% on average. Its competing phases and elements may have used any of our builds. Put on one zero, their energies agreed within 0.13 meV per atom in nine of ten, but about one magnetic run in fifty ended in another state."}, "notes": ["A learned potential took the relaxation's first steps, and DFT finished it. No distortion of lower symmetry was looked for, except any that an order of spins or orbitals brings, so the crystal may be unstable against one.", "The hull is built from a list of measured and predicted phases of these elements, in the same method. Most of those were relaxed by a learned potential and then loosely by DFT, which in a few left the potential's cell as it was.", "The states at the Fermi level are averaged over about 0.1 eV.", "A label such as Sr1 counts that element's sites, in the structure's order.", "The formation energy is relative to fcc Sr (ferromagnetic in r²SCAN, unlike the real metal; the moments lower that metal by about 8 meV per Sr atom), hcp Zn and α-Ga."], "caution": "Some of these results are doubtful; see the notes after them.", "structure": {"cell": {"a": 11.382, "b": 4.437, "c": 8.993, "beta": 106.85}, "sites": [["Sr", "2a", 0, 0, 0], ["Sr", "4i", 0.3807, 0, 0.6256], ["Zn", "4i", 0.0881, 0, 0.6394], ["Zn", "4i", 0.2721, 0, 0.9266], ["Ga", "4i", 0.3076, 0, 0.2327]], "relaxed_in": "r²SCAN", "before_relaxation": {"source": "a calculated one from the Alexandria database", "space_group": "C2/m", "cell": {"a": 11.47, "b": 4.494, "c": 9.069, "beta": 105.93}, "sites": [["Sr", "2a", 0, 0, 0], ["Sr", "4i", 0.3825, 0, 0.6267], ["Zn", "4i", 0.0893, 0, 0.6399], ["Zn", "4i", 0.2768, 0, 0.93], ["Ga", "4i", 0.3008, 0, 0.2353]]}}, "values": {"formation_energy_eV_per_atom": -0.31, "energy_above_hull_meV_per_atom": 56, "cohesive_energy_eV_per_atom": 2.19, "band_gap_eV": 0.0, "states_at_fermi_level_per_eV_per_atom": 0.47, "unenhanced_sommerfeld_coefficient_mJ_per_K2_per_mol_of_atoms": 1.1, "density_g_per_cm3": 5.07, "volume_Å3_per_atom": 24.15, "magnetic_order": "ferromagnetic", "kind_of_order_is_decided_in_this_method": false, "net_moment_μB_per_formula_unit": 0.6, "dimensions_of_bonding": 3, "is_polar": false, "nearest_neighbours_Å": {"Zn–Ga": 2.62, "Sr–Zn": 3.22}, "neighbours": {"Sr1": "8 Zn (4 at 3.33, 2 at 3.35 and 2 at 3.66 Å), 2 Ga at 3.52 Å and 4 Sr at 3.93 Å", "Sr2": "6 Zn at 3.22 to 3.37 Å, 4 Ga (1 at 3.39, 1 at 3.40 and 2 at 3.57 Å) and 5 Sr (2 at 3.87, 2 at 3.93 and 1 at 4.00 Å)", "Zn1": "2 Ga at 2.62 Å, 2 Zn at 2.72 and 2.81 Å and 6 Sr at 3.22 to 3.66 Å", "Zn2": "3 Ga (2 at 2.65 and 1 at 2.66 Å), 3 Zn (2 at 2.70 and 1 at 2.81 Å) and 4 Sr (1 at 3.29, 2 at 3.33 and 1 at 3.35 Å)", "Ga": "5 Zn (2 at 2.62, 2 at 2.65 and 1 at 2.66 Å) and 5 Sr at 3.39 to 3.57 Å"}, "lowest_mixture_of_other_formulas": [{"formula": "Sr2Zn3Ga", "space_group": "Cm", "share_of_atoms": 0.667, "formation_energy_eV_per_atom": -0.337, "structure_is_by_analogy": true}, {"formula": "SrZnGa", "space_group": "Imm2", "share_of_atoms": 0.333, "formation_energy_eV_per_atom": -0.426, "structure_is_from": "OQMD"}], "energy_above_that_mixture_meV_per_atom": 56}, "notes_on_the_results": {"notes": ["Another structure of this formula, one from Alexandria in space group C2/m too but with its atoms arranged differently, lies 49 meV per atom below the crystal. That structure has a formation energy of −0.359 eV per atom and 24.8 Å³ per atom, and is listed with 9 atoms in its primitive cell. On its own mesh of k-points, that structure's gap is zero in r²SCAN.", "The magnetic order is undecided, since no order with opposed spins was tried. DFT often gives a metal weak moments that the real one lacks, so this one's may not be real."]}, "run_times": {"relaxation_and_ground_state": ["The learned potential PET-MAD, first guess at the structure, which DFT may not use (9 atoms): 14 s on 4 vCPUs (AMD EPYC).", "r²SCAN single point, 2 runs (9 atoms): 18 s (180 k-points, light settings) and 33 s (50 k-points, spin-polarised) on 4 vCPUs (Intel Xeon).", "r²SCAN single point, 4 runs (9 atoms): from 16 s (180 k-points, spin-polarised, light settings) to 42 s (480 k-points, spin-polarised) on 16 vCPUs (Intel Xeon), summing to 93 s.", "r²SCAN relaxation, 2 runs (9 atoms, 200 k-points, spin-polarised, 5 steps): 44 to 72 s each on 16 vCPUs (Intel Xeon).", "r²SCAN single point with band energies (9 atoms, 480 k-points, bands at 264 k-points, spin-polarised): 50 s on 16 vCPUs (Intel Xeon).", "Together these used 73 vCPU-minutes."]}}